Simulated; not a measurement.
{"formula": "CsCuS4", "space_group": "P2_12_12_1", "property": "electronic permittivity and Born charges", "method": {"name": "HSE06 perturbation theory, with the ions held, on the structure from r²SCAN+rVV10", "program": "dft", "known_error": "In our tests of HSE06 on 19 crystals without moments, the electronic permittivity was typically 2% from the measured one, and at worst 35% too low."}, "notes": ["The indices and the reflectance, at normal incidence, hold well below the gap and above the vibrations, and the polarisability is by Clausius and Mossotti's relation. A single permittivity is a mean over directions, and the single index and the reflectance follow from the mean electronic permittivity. The principal indices are listed lowest first, and the birefringence is their spread.", "Tensors have x along a and y in the plane of a and b, and a Born tensor is that of the atom at its site's listed position, with a row for each direction of the field. An element's sites are numbered in the structure's order.", "The structure's stability wasn't tested in HSE06.", "The remaining notes are on the crystal's structure and ground state.", "r²SCAN+rVV10 puts Cu's and Ag's filled d levels too high, so such a compound's gap is typically 0.6 to 1.1 eV too narrow, and can close."], "caution": "Some of these results are doubtful; see the notes after them.", "values": {"electronic_permittivity": 4.49, "refractive_index": 2.12, "principal_refractive_indices": [1.875, 2.078, 2.376], "birefringence": 0.5, "reflectance_below_the_gap": 0.129, "electronic_polarisability_Å3_per_formula_unit": 19.6, "electronic_permittivity_tensor": [[5.64, 0, 0], [0, 4.32, 0], [0, 0, 3.52]], "born_charges_e": [{"site": "Cs", "mean": 1.45, "tensor": [[1.23, -0.1, -0.06], [-0.06, 1.44, -0.2], [-0.03, -0.08, 1.68]]}, {"site": "Cu", "mean": 0.3, "tensor": [[0.33, -0.23, 0.1], [-0.08, 0.28, -0.13], [0.09, -0.13, 0.29]]}, {"site": "S1", "mean": 0.08, "tensor": [[0.78, -0.88, 0.05], [-0.68, -0.33, 0.07], [0.09, 0.29, -0.22]]}, {"site": "S2", "mean": -0.67, "tensor": [[-0.69, 0.06, -0.02], [0.27, -0.82, -0.11], [-0.12, 0.11, -0.49]]}, {"site": "S3", "mean": -0.14, "tensor": [[-0.3, 0.7, 0.27], [0.53, 0.29, -0.09], [-0.02, -0.04, -0.41]]}, {"site": "S4", "mean": -1.02, "tensor": [[-1.35, -0.21, 0.31], [-0.6, -0.87, 0], [0.04, 0, -0.85]]}]}, "structure": {"cell": {"a": 5.208, "b": 8.713, "c": 13.472}, "sites": [["Cs", "4a", 0.1633, 0.0713, 0.3353], ["Cu", "4a", 0.0338, 0.1423, 0.0623], ["S", "4a", 0.0682, 0.568, 0.9239], ["S", "4a", 0.1212, 0.706, 0.5926], ["S", "4a", 0.1506, 0.3597, 0.8486], ["S", "4a", 0.1818, 0.9007, 0.0963]], "relaxed_in": "r²SCAN+rVV10", "starting_structure": "a measured one from the Crystallography Open Database"}, "ground_state": {"method": "r²SCAN+rVV10", "program": "dft", "energy_above_hull_meV_per_atom": 5, "magnetic_order": "none"}, "notes_on_the_results": {"notes": ["Those differ slightly, which adds to the error of any difference between the runs, and can by itself fail a check.", "The field's first k-mesh was too coarse, so HSE06's response is from a finer one."]}, "run_times": {"this_property": ["HSE06 single point (24 atoms, 8 k-points): 30 s on 16 vCPUs (Intel Xeon).", "HSE06 DFPT permittivity and Born charges with their ground state (24 atoms, 8 k-points): 19 min on 32 vCPUs (Intel Xeon).", "r²SCAN DFPT permittivity and Born charges with their ground state (24 atoms, 8 k-points): 2.9 min on 16 vCPUs (Intel Xeon).", "r²SCAN DFPT permittivity and Born charges with their ground state (24 atoms, 30 k-points, further k-points of its own for the field's response): 71 s on 16 vCPUs (AMD EPYC).", "HSE06 DFPT permittivity and Born charges with their ground state (24 atoms, 54 k-points, further k-points of its own for the field's response): 7.6 min on 32 vCPUs (Intel Xeon).", "Together these used 16 vCPU-hours."]}}